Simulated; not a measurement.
{"formula": "La2Si2O7", "space_group": "P1", "property": "Pockels effect", "method": {"name": "r²SCAN perturbation theory for χ⁽²⁾, the Raman tensors, the Born charges and the vibrations at Γ, in a clamped cell at 0 K and at low optical frequency", "program": "The DFT code, with our own scripts for combining those by Veithen, Gonze and Ghosez's formula", "known_error": "In our tests on ten bulk crystals with gaps over 1.5 eV in r²SCAN, a main entry was typically 16% from the measured one and 0.6 to 1.3 times it, but three or four times off against films of AlN and GaN, and other entries were rougher."}, "notes": ["r is in Voigt's notation, with x along a and y in the plane of a and b. Symmetry gives the entries that aren't listed, and all change sign in the inverted crystal.", "Each largest value is over all polarisations of the light and directions of the field. The field's sense, which isn't given, is the one that makes r positive, and its parts' signs follow that.", "A field E changes the refractive index n by −n³rE/2.", "The electrons' and the ions' parts are given for the six largest entries only.", "The remaining notes are on the crystal's structure and ground state.", "The gap in r²SCAN is typically 20 to 30% too narrow, by our tests."], "caution": "The crystal's structure or ground state is in some doubt; see the notes after the results.", "structure": {"cell": {"a": 6.768, "b": 6.952, "c": 6.988, "alpha": 63.68, "beta": 88.03, "gamma": 88.82}, "sites": [["La", "1a", 0, 0, 0], ["La", "1a", 0.0624, 0.5271, 0.481], ["La", "1a", 0.3081, 0.003, 0.4921], ["La", "1a", 0.5745, 0.4412, 0.8538], ["Si", "1a", 0.1111, 0.4818, 0.9661], ["Si", "1a", 0.4614, 0.8725, 0.0539], ["Si", "1a", 0.5766, 0.4371, 0.3561], ["Si", "1a", 0.8082, 0.0183, 0.497], ["O", "1a", 0.0267, 0.6077, 0.0987], ["O", "1a", 0.2397, 0.6227, 0.7421], ["O", "1a", 0.2565, 0.2794, 0.0967], ["O", "1a", 0.3138, 0.9631, 0.857], ["O", "1a", 0.3205, 0.8202, 0.2652], ["O", "1a", 0.3667, 0.3552, 0.4779], ["O", "1a", 0.5556, 0.6257, 0.107], ["O", "1a", 0.6385, 0.0407, 0.01], ["O", "1a", 0.6437, 0.8488, 0.6441], ["O", "1a", 0.6755, 0.2317, 0.3233], ["O", "1a", 0.7085, 0.5079, 0.4982], ["O", "1a", 0.9316, 0.3906, 0.874], ["O", "1a", 0.9541, 0.9165, 0.3747], ["O", "1a", 0.9636, 0.1155, 0.6073]], "relaxed_in": "r²SCAN", "starting_structure": "a guess, made by putting other elements into another crystal's structure, and relaxing or resizing it with learned potentials"}, "values": {"largest_r_pm_per_V": 1.51, "largest_n3r_pm_per_V": 9.79, "largest_n3r_over_the_permittivity_along_the_field_pm_per_V": 0.73, "of_the_largest_r": {"light_polarised": "at θ = 59° from z and φ = −179° from x", "field": "at θ = 87° from z and φ = −160° from x", "electrons_part_pm_per_V": 0.26, "ions_part_pm_per_V": 1.25, "clamped_permittivity_along_the_field": 13.6, "vibrations_that_give_most": [{"frequency_cm-1": 183, "part_pm_per_V": 0.29, "kinetic_energy": "64% on O, 26% on La and 11% on Si"}, {"frequency_cm-1": 71, "part_pm_per_V": 0.23, "kinetic_energy": "79% on La and 17% on O"}]}, "of_the_largest_n3r_over_the_permittivity": {"light_polarised": "at θ = 59° from z and φ = −178° from x", "field": "at θ = 84° from z and φ = −169° from x", "refractive_index": 1.864, "r_pm_per_V": 1.49, "electrons_part_pm_per_V": 0.27, "ions_part_pm_per_V": 1.22, "clamped_permittivity_along_the_field": 13.3, "vibrations_that_give_most": [{"frequency_cm-1": 183, "part_pm_per_V": 0.28, "kinetic_energy": "64% on O, 26% on La and 11% on Si"}]}, "r_pm_per_V": {"r11": 1.01, "r21": -0.95, "r22": -0.92, "r33": 0.79, "r51": -0.63, "r62": -0.55, "r12": 0.55, "r31": 0.43, "r53": 0.35, "r32": 0.34, "r61": 0.2, "r63": 0.19, "r42": -0.15, "r43": -0.05, "r52": -0.04, "r41": -0.03, "r23": 0.02, "r13": 0.0}, "electrons_parts_pm_per_V": {"r11": 0.18, "r21": -0.23, "r22": -0.26, "r33": 0.12, "r51": -0.15, "r62": -0.23}, "ions_parts_pm_per_V": {"r11": 0.83, "r21": -0.72, "r22": -0.66, "r33": 0.67, "r51": -0.47, "r62": -0.33}, "refractive_indices_for_light_polarised": {"at θ = 76° from z and φ = −107° from x": 1.838, "at θ = 21° from z and φ = 23° from x": 1.841, "at θ = 74° from z and φ = 158° from x": 1.871}}, "ground_state": {"method": "r²SCAN", "program": "dft", "energy_above_hull_meV_per_atom": 18, "magnetic_order": "none"}, "notes_on_the_results": {"notes": ["The electrons' response keeps r²SCAN's own gap, which is about 5.0 eV on its k-mesh, though a mesh can miss the band edges. The cell is clamped, as above its acoustic resonances, so the part that a piezoelectric strain adds is left out.", "The product n³r is largest for about the same light and field as r.", "The remaining notes are on the crystal's structure and ground state.", "The crystal lies 18 meV per atom above another structure of this formula, in space group P4_1."]}, "run_times": {"this_property": ["r²SCAN DFPT Raman tensors and χ⁽²⁾ with their ground state (22 atoms, 3×3×3 k-mesh, further k-points of its own for the field's response): 96 s on 16 vCPUs (AMD EPYC).", "r²SCAN DFPT Γ-point phonons, permittivity and Born charges with their ground state (22 atoms, 36 k-points, further k-points of its own for the field's response): 75 s on 16 vCPUs (AMD EPYC).", "Together these used 46 vCPU-minutes."]}}